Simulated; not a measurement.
{"formula": "Ca4Pd2Ag3", "space_group": "P-3m1", "property": "plasma frequency and Fermi velocity", "method": {"name": "r²SCAN", "program": "The DFT code and BoltzTraP2 26.3.1", "known_error": "In our tests on 28 metals, its plasma frequencies missed the measured ones by 13% in the median and were mostly too high, most of all in the magnets Fe and FeSn, at 1.7 and 2.6 times the measured."}, "notes": ["BoltzTraP2 interpolated the bands from 846 irreducible k-points. The sums over the Fermi surface are at 300 K, without spin–orbit coupling. The plasma frequency is Drude's, unscreened. All electrons are taken to have one mean free path λ, which isn't calculated. Correlations that make electrons heavier are left out."], "values": {"plasma_frequency_eV": 4.2, "rms_fermi_velocity_1e5_m_per_s": 6.18, "resistivity_times_mean_free_path_1e-16_ohm_m2": 18.3, "lowest_plasma_frequency_eV": 4.12, "highest_plasma_frequency_eV": 4.23, "resistivity_times_mean_free_path_along_best_axis_1e-16_ohm_m2": 17.7, "resistivity_times_mean_free_path_along_worst_axis_1e-16_ohm_m2": 19.7}, "structure": {"cell": {"a": 4.897, "c": 9.902}, "sites": [["Ca", "2c", 0, 0, 0.3274], ["Ca", "2d", "1/3", "2/3", 0.1131], ["Pd", "2d", "1/3", "2/3", 0.8006], ["Ag", "1a", 0, 0, 0], ["Ag", "2d", "1/3", "2/3", 0.5119]], "relaxed_in": "r²SCAN", "starting_structure": "a calculated one from the Alexandria database"}, "ground_state": {"method": "r²SCAN", "program": "dft", "energy_above_hull_meV_per_atom": 56, "magnetic_order": "none"}, "notes_on_the_results": {"notes": ["The plasma frequency is 4.23 eV in the ab plane and 4.12 along c, with a root mean square of 4.20. On their own k-mesh, these sums have 0.40 states per eV and atom at the Fermi level.", "The resistivity times λ is 17.7 × 10⁻¹⁶ Ω m² in the ab plane and 19.7 along c, with a harmonic mean of 18.3."]}, "run_times": {"this_property": ["r²SCAN single point with band energies (9 atoms, 243 k-points, bands at 54 k-points): 20 s on 4 vCPUs (AMD EPYC).", "r²SCAN single point with band energies, 6 runs (9 atoms, 243 k-points): from 11 s (bands at 303 k-points) to 22 s (bands at 846 k-points) on 16 vCPUs (AMD EPYC), summing to 88 s.", "BoltzTraP2, band interpolation and Boltzmann transport, 4 runs (9 atoms, 6 bands): from 5 s (119 irreducible k-points) to 8 s (846 irreducible k-points) on 4 vCPUs (AMD EPYC), summing to 26 s.", "Together these used 27 vCPU-minutes."]}}